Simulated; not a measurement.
{"formula": "Zn2PdCl8", "space_group": "C2/m", "property": "band gap", "method": {"name": "HSE06, without phonons or spin–orbit coupling, but for the values that name the coupling", "program": "dft", "known_error": "We have no test on such crystals, and in our tests on nine compounds of Pd, Pt or Ir without moments, none an oxide, fluoride or chloride, HSE06 missed the measured gap by 0.3 eV on average, either way."}, "notes": ["HSE06's band edges were sought on its k-mesh, at points where the ground state's bands lie at or near their edges, and where its own levels pointed to a narrower gap. So a place that symmetry doesn't fix is usually taken from those bands, and is only rough.", "Coordinates of k are in the reciprocal axes of the conventional cell."], "values": {"band_gap_eV": 2.07, "gap_type": "indirect", "valence_top_at": "Γ", "conduction_bottom_at": "near k = (0.5, 0, −0.5)", "least_direct_gap_eV": 2.18, "least_direct_gap_at": "near k = (0.58, 0, −0.21)", "band_gap_with_spin_orbit_eV": 2.05}, "structure": {"cell": {"a": 12.909, "b": 6.826, "c": 5.993, "beta": 91.65}, "sites": [["Zn", "4i", 0.1627, 0, 0.443], ["Pd", "2a", 0, 0, 0], ["Cl", "4i", 0.1599, 0, 0.8247], ["Cl", "4i", 0.3279, 0, 0.3774], ["Cl", "8j", 0.0671, 0.2374, 0.2471]], "relaxed_in": "r²SCAN+rVV10", "starting_structure": "a calculated one from the Alexandria database"}, "ground_state": {"method": "r²SCAN+rVV10", "program": "dft", "energy_above_hull_meV_per_atom": 66, "band_gap_eV": 1.35, "magnetic_order": "none"}, "notes_on_the_results": {"notes": ["The gap with spin–orbit coupling is HSE06's, less the 0.02 eV that the coupling takes from the gap in r²SCAN on this structure."]}, "run_times": {"this_property": ["HSE06 single point with band energies (11 atoms, 64 k-points, bands at 5 k-points): 39 s on 16 vCPUs (Intel Xeon).", "r²SCAN single point, 2 runs (11 atoms): 9 s (32 k-points) and 19 s (160 k-points) on 4 vCPUs (Intel Xeon).", "r²SCAN single point with band energies (11 atoms, 32 k-points, bands at 77 k-points): 8 s on 16 vCPUs (Intel Xeon).", "r²SCAN single point with band energies, 2 runs (11 atoms, 32 k-points): 14 s (bands at 11 k-points) and 20 s (bands at 33 k-points) on 4 vCPUs (Intel Xeon).", "r²SCAN+SOC single point with band energies (11 atoms, 32 k-points, with a search for the band edges over many further k-points): 17 s on 16 vCPUs (Intel Xeon).", "Together these used 21 vCPU-minutes.", "Of these, the runs added for a study of the band edges with spin–orbit coupling (methods run: r²SCAN, r²SCAN+SOC) used 11 vCPU-minutes.", "A calculation may also rest on runs that weren't added for it."]}}